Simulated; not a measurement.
{"formula": "Bi2O2ICl", "space_group": "P4mm", "property": "band gap", "method": {"name": "HSE06, without phonons or spin–orbit coupling, but for the values that name the coupling", "program": "dft", "known_error": "In our tests on 56 compounds of Tl, Pb or Bi, HSE06 without spin–orbit coupling missed the measured gap by 0.5 eV on average, and was usually too wide."}, "notes": ["The change that spin–orbit coupling makes to the gap is from HSE06 made self-consistent with it.", "In our tests on 16 gaps under 4 eV, HSE06 with the coupling was 0.2 eV narrower than measured on average, and it can be 1 eV narrower in an ionic crystal."], "values": {"band_gap_eV": 2.34, "gap_type": "indirect", "valence_top_at": "X", "conduction_bottom_at": "Z", "least_direct_gap_eV": 2.88, "least_direct_gap_at": "Z", "band_gap_with_spin_orbit_eV": 1.89, "least_direct_gap_with_spin_orbit_eV": 2.17}, "measured": ["Measured on Bi2ClIO2 (alloy, P4/nmm): band gap 1.86 eV (optical absorption edge)."], "structure": {"cell": {"a": 3.934, "c": 8.356}, "sites": [["Bi", "1a", 0, 0, 0], ["Bi", "1b", 0.5, 0.5, 0.2963], ["O", "2c", 0.5, 0, 0.1484], ["I", "1a", 0, 0, 0.5187], ["Cl", "1b", 0.5, 0.5, 0.8417]], "relaxed_in": "r²SCAN+rVV10", "starting_structure": "a calculated one, made by putting other elements into a structure from the Materials Project or the Crystallography Open Database and relaxing it with the learned potential PET-OMat"}, "ground_state": {"method": "r²SCAN+rVV10", "program": "dft", "energy_above_hull_meV_per_atom": 12, "band_gap_eV": 1.87, "band_gap_with_spin_orbit_eV": 1.44, "magnetic_order": "none"}, "run_times": {"this_property": ["HSE06 single point (6 atoms, 64 k-points): 11 s on 16 vCPUs (AMD EPYC).", "HSE06 single point with band energies (6 atoms, 36 k-points, bands at 4 k-points): 11 s on 16 vCPUs (Intel Xeon).", "HSE06+SOC single point with band energies (6 atoms, 36 k-points, bands at 4 k-points): 55 s on 16 vCPUs (Intel Xeon).", "Together these used 21 vCPU-minutes."]}}